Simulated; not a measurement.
{"formula": "SrAuF6", "space_group": "C2/m", "property": "effective masses", "method": {"name": "r²SCAN without spin–orbit coupling or phonons, as the bare bands' conductivity masses, averaged over each edge's carriers at 300 K", "program": "The DFT code and BoltzTraP2 26.3.1", "known_error": "We have no test on magnets or on bands as narrow as its holes', whose masses depend strongly on the functional, and whose real carriers often hop as small polarons."}, "notes": ["A carrier's mass is the harmonic mean over directions.", "The distance to the next band is the least at one k-point, among the states within 0.1 eV of the edge.", "Spin–orbit coupling on its heavy atoms can change the masses markedly.", "The moments are held in their order, which a real crystal may have lost at 300 K. Another order, even of nearly the same energy, can halve or double a heavy mass.", "Values are capped at 50 mₑ. A heavier mass is only rough, and the interpolation's noise can make it far too light.", "The remaining notes are on the crystal's structure and ground state.", "r²SCAN can choose the wrong magnetic order, or give one to a crystal that really has none."], "caution": "Some of these results are doubtful; see the notes after them.", "values": {"electron_mass_mₑ": 2.1, "electron_masses_by_direction_mₑ": {"at 3° from the normal to the bc plane": 1.3, "at 3° from c": 2.2, "along b": 4.8}, "electron_density_of_states_mass_mₑ": 3.4, "effective_density_of_conduction_states_at_300_K_per_cm3": 1.6e+20, "distance_to_the_next_conduction_band_of_its_spin_eV": 0.25, "hole_mass_mₑ": 8.9, "hole_masses_by_direction_mₑ": {"at 13° from the normal to the ab plane": 4.1, "along b": 12, "at 13° from a": "over 50"}, "hole_density_of_states_mass_mₑ": 16, "effective_density_of_valence_states_at_300_K_per_cm3": 1.5e+21, "distance_to_the_next_valence_band_of_its_spin_eV": 1.35}, "structure": {"cell": {"a": 6.423, "b": 6.514, "c": 5.766, "beta": 109.18}, "sites": [["Sr", "2a", 0, 0, 0], ["Au", "2d", 0, 0.5, 0.5], ["F", "4i", 0.1987, 0, 0.4862], ["F", "8j", 0.1115, 0.3037, 0.7945]], "relaxed_in": "r²SCAN", "starting_structure": "a calculated one from the Alexandria database"}, "ground_state": {"method": "r²SCAN", "program": "dft", "energy_above_hull_meV_per_atom": 39, "magnetic_order": "antiferromagnetic"}, "notes_on_the_results": {"notes": ["Holes: 4.10 mₑ at 13° from the normal to the ab plane, 11.7 along b and 130 at 13° from a, with a harmonic mean of 8.91. Their density-of-states mass, with all bands and valleys, is 15.6 mₑ. At the edge's own wavevector, the next band of its spin lies 1.41 eV lower. Among the states within 0.1 eV of the edge, that vertical distance falls to about 1.35 eV.", "The gap of these bands, 0.86 eV, is well under HSE06's, 2.23, so their edges may be other states than the real ones, or have other shapes.", "The magnetic cell is twice as large as the crystal's primitive cell. That folds the bands, so the next band can be the same one, brought from another wavevector.", "The remaining notes are on the crystal's structure and ground state.", "Without a U, the gap in r²SCAN of a compound with moments on an open d shell can be several times too narrow."]}, "run_times": {"this_property": ["r²SCAN single point with band energies, 6 runs (16 atoms, 192 k-points, spin-polarised): from 18 s (bands at 70 k-points) to 30 s (bands at 320 k-points) on 16 vCPUs, summing to 2.4 min.", "BoltzTraP2, band interpolation and Boltzmann transport (16 atoms, 8 bands, 587 irreducible k-points): 6 s on 4 vCPUs (AMD EPYC).", "Together these used 39 vCPU-minutes."]}}